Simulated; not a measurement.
{"formula": "Y2CoGe2", "space_group": "C2/m", "property": "magnetocrystalline anisotropy and orbital moments", "method": {"name": "r²SCAN with spin–orbit coupling, in the projected form, by second variation, summed by tetrahedra", "program": "dft", "known_error": "On 20 ferromagnetic metals in our tests, given their measured structures and orders, it had the measured easy direction for 16 and the anisotropy constant within a factor of two for 10, but another order can reverse its sign. r²SCAN has no unique form for spins that can tilt. On 60 random magnets with small cells, in the DFT code but with smearing, older PAW data and coarser k-meshes, the spin–orbit part in its multicollinear form, which we trust less, differed from the projected form's by a median of 21%, and had the other sign for 6. In the projected form, second variation came within 10% of self-consistent runs for 56 of the 58 of those that had both."}, "notes": ["These values belong to the calculated collinear order, which may well not be the real one, and another order would have others.", "The anisotropy is for 0 K, and includes the dipolar energy. We haven't tested the orbital moments against measurements.", "An element's sites are numbered as they come in the structure.", "The remaining notes are on the crystal's structure and ground state.", "r²SCAN puts the magnetic metals Cr, Fe and Co too low in energy beside many of their compounds, so one that has been made can seem unstable, most of all where that element is among its competing phases.", "r²SCAN can give a metal moments that are too large, or that the real one lacks, and can choose the wrong order."], "values": {"anisotropy_constant_MJ_per_m3": 0.2, "anisotropy_energy_meV_per_magnetic_atom": 0.13, "easy_axis": "[1 0 −0.84]", "hard_axis": "[0.91 0 1]", "direction_is_clear_of_the_k_point_error": true, "spin_magnetisation_T": 0.06, "orbital_moments_μB": {"spins along [1 0 −0.84]": {"Y1": -0.009, "Y2": -0.013, "Co": 0.076}, "spins along b": {"Y1": -0.01, "Y2": -0.015, "Co": 0.072}}}, "structure": {"cell": {"a": 10.502, "b": 4.217, "c": 10.232, "beta": 118.97}, "sites": [["Y", "4i", 0.0044, 0, 0.3311], ["Y", "4i", 0.1856, 0, 0.1035], ["Co", "4i", 0.2738, 0, 0.6287], ["Ge", "4i", 0.3468, 0, 0.431], ["Ge", "4i", 0.4908, 0, 0.1277]], "relaxed_in": "r²SCAN", "starting_structure": "a calculated one, made by putting other elements into a structure from the Materials Project or the Crystallography Open Database and relaxing it with the learned potential PET-OMat"}, "ground_state": {"method": "r²SCAN", "program": "dft", "energy_above_hull_meV_per_atom": 16, "magnetic_order": "ferromagnetic"}, "notes_on_the_results": {"notes": ["Spin–orbit coupling is added to the collinear state by second variation. In r²SCAN the spin moments within atomic spheres are Y1 −0.08, Y2 −0.18, Co 1.24 μB.", "The easiest direction is [1 0 −0.84]. Spins along b cost 0.126 meV per magnetic atom more, and along [0.91 0 1], the hardest, 0.170. The barrier between the first two is K = 0.203 MJ/m³, to within about 0.010 from the k-points and how they are summed.", "In meV per magnetic atom, the energy along b less that along [1 0 −0.84] is made of +0.118 from spin–orbit coupling in second variation with smearing, +0.012 from removing the smearing and −0.004 from the dipolar fields between the atoms (without a sample's shape). Half the change in each element's spin–orbit energy is Y +0.028, Co +0.109, Ge −0.019. That splits what two elements cause together equally between them, and would add up to the first part if second order were exact.", "Orbital moments are means over a site's atoms, projected on orthogonalised (Löwdin) atomic orbitals, in second variation, and positive where parallel to the atom's spin.", "The anisotropy field 2|K|/M would be 8.3 T and the hardness 8.25, but no field, magnetic hardness or energy product is given as a value where μ₀M is under 0.2 T.", "The dipolar part is summed over the spin density of the run without spin–orbit coupling. It leaves out each atom's field on itself, taking an atom to be all the points that lie nearest to it. With touching spheres as the atoms, it would be −0.005 meV per magnetic atom, in place of −0.004.", "In its projected form, r²SCAN sees the spin density only along the direction that is being tested, so a tilt of the spins away from that direction has no exchange field.", "The finest k-mesh has 1,920 points. The directions' energies are summed on it by tetrahedra, which have no smearing but converge more slowly with the k-mesh. The density, the spin and orbital moments and the elements' shares have a Gaussian smearing of 0.1 eV. The PAW data and the cutoff, of 561 eV, are the defaults of the DFT code."]}, "run_times": {"this_property": ["r²SCAN single point (10 atoms, 240 k-points, spin-polarised): 32 s on 8 vCPUs (Intel Xeon).", "NumPy and SciPy, dipolar sum over the spin density: 4 s on 8 vCPUs (Intel Xeon).", "r²SCAN single point with force-theorem magnetic anisotropy, continued from the converged state (10 atoms, 240 k-points, 1,920-point k-mesh for the non-self-consistent bands, spin-polarised): 4.0 min on 8 vCPUs (Intel Xeon).", "Together these used 37 vCPU-minutes."]}}